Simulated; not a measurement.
{"formula": "Bi3SbS6", "space_group": "Cmc2_1", "property": "Raman spectrum", "method": {"name": "harmonic modes at Γ, from force constants by displacements in r²SCAN+rVV10, and Born charges and Raman tensors by perturbation theory in r²SCAN, with Placzek's formula for a powder's areas at 532 nm and 300 K, off resonance", "program": "The DFT code, with our own scripts for the modes, their symmetries and their areas", "known_error": "In our tests on 40 insulators, half of 110 measured Raman lines were met within 1.4%, and nine in ten within 7%; none of those crystals had an imaginary mode at Γ."}, "notes": ["Strongest means of largest area. Widths aren't calculated, and a narrow line may stand taller.", "A mode whose frequency is imaginary or zero has no Raman strength.", "Only a few kinds of bond are examined in naming a mode's motion, so it may also stretch others.", "A negative frequency is an imaginary one.", "The vibrations are calculated without spin–orbit coupling, which can shift them with such heavy atoms.", "Stability away from Γ wasn't calculated.", "The remaining notes are on the crystal's structure and ground state.", "Without spin–orbit coupling, the gap in r²SCAN+rVV10 of a compound of Pb, Bi or Po can be far wider than the real one, as it is in PbTe and Bi₂Te₃.", "With spin–orbit coupling a gap in r²SCAN+rVV10 is usually too narrow, so it needn't be nearer the real one than the gap without."], "caution": "Some of these results are doubtful; see the notes after them.", "values": {"lines_allowed_by_symmetry": 57, "strongest_line_cm-1": null, "strongest_line_percent_of_area": null, "strongest_line_efficiency_1e-9_per_cm_per_sr": null, "total_efficiency_1e-9_per_cm_per_sr": null, "lines": [{"frequency_cm-1": -39, "symmetry": "A2", "area_percent_of_strongest": null, "kinetic_energy_and_motion": "Sb 55%, S 29%, Bi 16%"}, {"frequency_cm-1": 20, "symmetry": "B2", "area_percent_of_strongest": null, "kinetic_energy_and_motion": "Bi 70%, Sb 25%"}, {"frequency_cm-1": 25, "symmetry": "A2", "area_percent_of_strongest": null, "kinetic_energy_and_motion": "Bi 95%"}, {"frequency_cm-1": 31, "symmetry": "B1", "area_percent_of_strongest": null, "kinetic_energy_and_motion": "Sb 47%, Bi 34%, S 19%"}, {"frequency_cm-1": 37, "symmetry": "A1", "area_percent_of_strongest": null, "kinetic_energy_and_motion": "Bi 92%"}, {"frequency_cm-1": 42, "symmetry": "B1", "area_percent_of_strongest": null, "kinetic_energy_and_motion": "Bi 97%"}, {"frequency_cm-1": 44, "symmetry": "A2", "area_percent_of_strongest": null, "kinetic_energy_and_motion": "Bi 89%"}, {"frequency_cm-1": 49, "symmetry": "B2", "area_percent_of_strongest": null, "kinetic_energy_and_motion": "Bi 91%"}, {"frequency_cm-1": 51, "symmetry": "A1", "area_percent_of_strongest": null, "kinetic_energy_and_motion": "Bi 93%"}, {"frequency_cm-1": 60, "symmetry": "A2", "area_percent_of_strongest": null, "kinetic_energy_and_motion": "Bi 89%"}, {"frequency_cm-1": 61, "symmetry": "A1", "area_percent_of_strongest": null, "kinetic_energy_and_motion": "Bi 60%, Sb 31%"}, {"frequency_cm-1": 62, "symmetry": "B2", "area_percent_of_strongest": null, "kinetic_energy_and_motion": "Bi 44%, Sb 41%, S 16%"}, {"frequency_cm-1": 67, "symmetry": "B1", "area_percent_of_strongest": null, "kinetic_energy_and_motion": "Bi 56%, S 31%"}, {"frequency_cm-1": 69, "symmetry": "B2", "area_percent_of_strongest": null, "kinetic_energy_and_motion": "Bi 70%, Sb 15%"}, {"frequency_cm-1": 78, "symmetry": "A1", "area_percent_of_strongest": null, "kinetic_energy_and_motion": "S 57%, Sb 25%, Bi 18%"}, {"frequency_cm-1": 81, "symmetry": "A2", "area_percent_of_strongest": null, "kinetic_energy_and_motion": "Bi 86%"}, {"frequency_cm-1": 93, "symmetry": "B1", "area_percent_of_strongest": null, "kinetic_energy_and_motion": "S 54%, Bi 46%"}, {"frequency_cm-1": 98, "symmetry": "A1", "area_percent_of_strongest": null, "kinetic_energy_and_motion": "Bi 66%, Sb 19%, S 15%"}, {"frequency_cm-1": 101, "symmetry": "B2", "area_percent_of_strongest": null, "kinetic_energy_and_motion": "Bi 63%, Sb 28%"}, {"frequency_cm-1": 108, "symmetry": "B1", "area_percent_of_strongest": null, "kinetic_energy_and_motion": "Bi 62%, S 36%"}, {"frequency_cm-1": 110, "symmetry": "A1", "area_percent_of_strongest": null, "kinetic_energy_and_motion": "Sb 47%, S 34%, Bi 20%"}, {"frequency_cm-1": 112, "symmetry": "B1", "area_percent_of_strongest": null, "kinetic_energy_and_motion": "S 73%, Bi 26%; stretches Bi–S"}, {"frequency_cm-1": 113, "symmetry": "A1", "area_percent_of_strongest": null, "kinetic_energy_and_motion": "S 78%, Bi 16%"}, {"frequency_cm-1": 114, "symmetry": "B2", "area_percent_of_strongest": null, "kinetic_energy_and_motion": "S 61%, Bi 25%"}, {"frequency_cm-1": 115, "symmetry": "A2", "area_percent_of_strongest": null, "kinetic_energy_and_motion": "S 90%"}, {"frequency_cm-1": 130, "symmetry": "A2", "area_percent_of_strongest": null, "kinetic_energy_and_motion": "S 95%; stretches Bi–S"}, {"frequency_cm-1": 131, "symmetry": "B2", "area_percent_of_strongest": null, "kinetic_energy_and_motion": "S 89%"}, {"frequency_cm-1": 132, "symmetry": "A1", "area_percent_of_strongest": null, "kinetic_energy_and_motion": "Bi 48%, S 28%, Sb 23%"}, {"frequency_cm-1": 134, "symmetry": "B2", "area_percent_of_strongest": null, "kinetic_energy_and_motion": "S 44%, Bi 42%"}, {"frequency_cm-1": 139, "symmetry": "B1", "area_percent_of_strongest": null, "kinetic_energy_and_motion": "S 93%; stretches Bi–S"}, {"frequency_cm-1": 143, "symmetry": "A2", "area_percent_of_strongest": null, "kinetic_energy_and_motion": "S 95%; stretches Bi–S"}, {"frequency_cm-1": 164, "symmetry": "B2", "area_percent_of_strongest": null, "kinetic_energy_and_motion": "S 95%; stretches Bi–S"}, {"frequency_cm-1": 169, "symmetry": "A2", "area_percent_of_strongest": null, "kinetic_energy_and_motion": "S 92%; stretches Bi–S"}, {"frequency_cm-1": 170, "symmetry": "B1", "area_percent_of_strongest": null, "kinetic_energy_and_motion": "S 99%; stretches Bi–S"}, {"frequency_cm-1": 171, "symmetry": "A1", "area_percent_of_strongest": null, "kinetic_energy_and_motion": "S 92%; stretches Bi–S"}, {"frequency_cm-1": 181, "symmetry": "A1", "area_percent_of_strongest": null, "kinetic_energy_and_motion": "S 94%; stretches Bi–S"}, {"frequency_cm-1": 191, "symmetry": "B2", "area_percent_of_strongest": null, "kinetic_energy_and_motion": "S 78%; stretches Bi–S"}, {"frequency_cm-1": 193, "symmetry": "B1", "area_percent_of_strongest": null, "kinetic_energy_and_motion": "S 98%; stretches Bi–S"}, {"frequency_cm-1": 194, "symmetry": "B2", "area_percent_of_strongest": null, "kinetic_energy_and_motion": "S 88%; stretches Sb–S and Bi–S"}, {"frequency_cm-1": 196, "symmetry": "A1", "area_percent_of_strongest": null, "kinetic_energy_and_motion": "S 96%; stretches Bi–S"}, {"frequency_cm-1": 201, "symmetry": "A2", "area_percent_of_strongest": null, "kinetic_energy_and_motion": "S 93%; stretches Bi–S"}, {"frequency_cm-1": 211, "symmetry": "B2", "area_percent_of_strongest": null, "kinetic_energy_and_motion": "S 94%; stretches Bi–S"}, {"frequency_cm-1": 212, "symmetry": "A1", "area_percent_of_strongest": null, "kinetic_energy_and_motion": "S 89%; stretches Bi–S"}, {"frequency_cm-1": 226, "symmetry": "A1", "area_percent_of_strongest": null, "kinetic_energy_and_motion": "S 96%; stretches Bi–S"}, {"frequency_cm-1": 226, "symmetry": "B1", "area_percent_of_strongest": null, "kinetic_energy_and_motion": "S 98%; stretches Bi–S"}, {"frequency_cm-1": 227, "symmetry": "A2", "area_percent_of_strongest": null, "kinetic_energy_and_motion": "S 97%; stretches Bi–S"}, {"frequency_cm-1": 247, "symmetry": "A1", "area_percent_of_strongest": null, "kinetic_energy_and_motion": "S 97%; stretches Bi–S"}, {"frequency_cm-1": 247, "symmetry": "B1", "area_percent_of_strongest": null, "kinetic_energy_and_motion": "S 86%"}, {"frequency_cm-1": 257, "symmetry": "B2", "area_percent_of_strongest": null, "kinetic_energy_and_motion": "S 97%; stretches Bi–S"}, {"frequency_cm-1": 259, "symmetry": "A2", "area_percent_of_strongest": null, "kinetic_energy_and_motion": "S 95%; stretches Bi–S"}, {"frequency_cm-1": 272, "symmetry": "B2", "area_percent_of_strongest": null, "kinetic_energy_and_motion": "S 97%; stretches Bi–S"}, {"frequency_cm-1": 285, "symmetry": "B2", "area_percent_of_strongest": null, "kinetic_energy_and_motion": "S 98%; stretches Bi–S"}, {"frequency_cm-1": 286, "symmetry": "A1", "area_percent_of_strongest": null, "kinetic_energy_and_motion": "S 96%; stretches Bi–S"}, {"frequency_cm-1": 289, "symmetry": "B1", "area_percent_of_strongest": null, "kinetic_energy_and_motion": "S 90%; stretches Bi–S and Sb–S"}, {"frequency_cm-1": 296, "symmetry": "A2", "area_percent_of_strongest": null, "kinetic_energy_and_motion": "S 87%"}, {"frequency_cm-1": 314, "symmetry": "A1", "area_percent_of_strongest": null, "kinetic_energy_and_motion": "S 89%; stretches Sb–S and Bi–S"}, {"frequency_cm-1": 315, "symmetry": "B2", "area_percent_of_strongest": null, "kinetic_energy_and_motion": "S 91%; stretches Sb–S and Bi–S"}], "optical_modes_by_where_symmetry_allows_them": {"Raman": "13A2", "Raman and infrared": "16A1 + 12B1 + 16B2"}, "mean_electronic_permittivity": 11.84}, "structure": {"cell": {"a": 10.913, "b": 13.848, "c": 6.943}, "sites": [["Bi", "4a", 0, 0.1066, 0], ["Bi", "8b", 0.1926, 0.39, 0.0268], ["Sb", "4a", 0, 0.3297, 0.5851], ["S", "4a", 0, 0.2652, 0.2098], ["S", "4a", 0, 0.476, 0.8389], ["S", "8b", 0.1613, 0.2376, 0.7574], ["S", "8b", 0.1724, 0.0297, 0.2379]], "relaxed_in": "r²SCAN+rVV10", "starting_structure": "a calculated one from the Alexandria database"}, "ground_state": {"method": "r²SCAN+rVV10", "program": "dft", "energy_above_hull_meV_per_atom": 92, "magnetic_order": "none"}, "notes_on_the_results": {"notes": ["Its lines under 50 cm⁻¹ aren't counted among the strongest, in the shares or in the efficiencies. They lie close to the laser's own line, and their areas go nearly as the inverse square of an unsure frequency. As calculated, and in percent of the strongest line above 50 cm⁻¹, those areas are 180 at 20, under 1 at 25, under 1 at 31, under 1 at 37, 10 at 42, 4 at 44 and 55 at 49 cm⁻¹.", "By the unsettled areas, the line of largest area above 50 cm⁻¹, at 51 cm⁻¹ and of symmetry A1, has an efficiency of 21276 × 10⁻⁹ per cm and steradian, and 23% of the area of all the transverse lines above 50 cm⁻¹. Together, they have 94064 × 10⁻⁹ per cm and steradian.", "No strongest line or area counts as a value, since the structure is unstable as calculated.", "In the vibration at 51 cm⁻¹, with the largest move of an atom taken as 0.1 Å, the first-order changes of length include 0.00 to +0.02 Å for Sb–S (2.48 to 2.75 Å long, and changing most at 2.75) and −0.03 to +0.05 Å for Bi–S (2.63 to 3.04 Å long, and changing most at 2.63).", "For the three strongest lines above 50 cm⁻¹ by the unsettled areas, the sites with at least 15% of the kinetic energy are: Bi1 (55%) and Bi2 (38%) in the A1 line at 51 cm⁻¹; S2 (60%) and S4 (17%) in the A1 line at 212 cm⁻¹; S4 (37%), Sb (25%) and Bi2 (16%) in the A1 line at 78 cm⁻¹. An element's sites are numbered in the structure's order.", "With a least direct gap of only 1.56 eV in r²SCAN+rVV10, the Raman strengths are rough, and in our test a gap of 1.2 eV gave ZnO the wrong strongest line. They grow fast as a gap narrows, so any error in the gap shows in them, and a laser of 2.33 eV that is near the real gap, or above it, gives other strengths, by resonance.", "An imaginary frequency means that in r²SCAN+rVV10 the crystal would distort along that vibration. Moving the atoms along the vibration at 39i cm⁻¹ would lower the space group to P2_1.", "Polar modes are given at their transverse frequencies, with only the Raman area that is scattered within about 15 cm⁻¹ of those. Their longitudinal and oblique waves scatter at other frequencies, up to 328 cm⁻¹, and are left out of the lines, the total and the shares.", "The remaining notes are on the crystal's structure and ground state.", "Another structure of this formula, one from Alexandria in space group P2_1/m, lies 60 meV per atom below the crystal."]}, "run_times": {"this_property": ["r²SCAN+rVV10 finite-difference Γ-point phonons with their ground state (20 atoms, 36 k-points): 3.4 min on 16 vCPUs (Intel Xeon).", "r²SCAN DFPT permittivity and Born charges with their ground state (20 atoms, 36 k-points, further k-points of its own for the field's response): 99 s on 16 vCPUs (Intel Xeon).", "r²SCAN DFPT Raman tensors and χ⁽²⁾ with their ground state (20 atoms, 36 k-points, 80-point k-mesh for the density and further k-points of its own for the field's response): 10 min on 16 vCPUs (Intel Xeon).", "Together these used 4.1 vCPU-hours."]}}